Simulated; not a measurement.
{"formula": "Co2SiO4", "space_group": "Pnma", "property": "relaxed structure and ground state", "method": {"name": "optB86b-vdW", "program": "VASP 6.6.1", "in_general": "The crystal is relaxed with density functional theory in VASP, a plane-wave PAW code, using optB86b-vdW, a nonlocal van der Waals functional, with spin. DFT starts from a learned potential's guess (PET-MAD or PET-OMat) where that lies near the starting structure, and from the starting structure too where the guess goes far. A few collinear magnetic orders are tried wherever a moment survives, and the relaxation keeps the starting symmetry unless such an order lowers it. All this is at 0 K, for perfectly ordered crystals, without zero-point energy, spin–orbit coupling or a Hubbard U. VASP gives the energies, forces and stresses, and our own optimiser moves the atoms and the cell, with the stress corrected for the finite cutoff.", "caveats": ["This functional's exchange is a GGA's, which makes a magnetic insulator's gap far too narrow, or closes it. In our test rev-vdW-DF2 gave NiCl₂ 1.0 eV, where HSE06 gave 4.2.", "The ground state's runs didn't search the filling of the open d or f shell, so a state of lower energy, perhaps with a gap, may have been missed."]}, "notes": ["This functional's exchange is a GGA's, which makes a magnetic insulator's gap far too narrow, or closes it. In our test rev-vdW-DF2 gave NiCl₂ 1.0 eV, where HSE06 gave 4.2."], "values": {"volume_Å3_per_atom": 10.26, "density_g_per_cm3": 4.85, "formation_energy_eV_per_atom": -1.625, "band_gap_eV": 0.0, "magnetic_order": "antiferromagnetic", "net_spin_moment_μB_per_formula_unit": 0.0, "largest_atomic_spin_moment_μB": 2.44}, "structure": {"cell": {"a": 10.021, "b": 5.91, "c": 4.852}, "sites": [["Co", "4a", 0, 0, 0], ["Co", "4c", 0.2311, 0.25, 0.4938], ["Si", "4c", 0.407, 0.25, 0.927], ["O", "4c", 0.0598, 0.25, 0.7125], ["O", "4c", 0.4078, 0.25, 0.265], ["O", "8d", 0.1634, 0.5276, 0.2783]], "relaxed_in": "optB86b-vdW", "starting_structure": "a measured one from the Crystallography Open Database", "before_relaxation": {"space_group": "Pnma", "cell": {"a": 10.3, "b": 6.003, "c": 4.782}, "sites": [["Co", "4a", 0, 0, 0], ["Co", "4c", 0.2235, 0.25, 0.4914], ["Si", "4c", 0.4051, 0.25, 0.9282], ["O", "4c", 0.0513, 0.25, 0.7156], ["O", "4c", 0.408, 0.25, 0.2671], ["O", "8d", 0.1642, 0.5336, 0.2817]]}}, "measured": ["Measured at 300 K: a = 10.300 Å, b = 6.003 Å and c = 4.782 Å (Sazonov et al., Acta Crystallographica B, 2008; COD 2104226). The relaxed volume is 2.8% smaller. In the measured cell, the relaxed fractional coordinates put every atom within 0.09 Å of its measured place."], "notes_on_the_results": {"notes": ["Relaxed Co₂SiO₄: space group Pnma, 28 atoms in the primitive cell, 10.26 Å³ per atom, 4.85 g/cm³", "Neighbours: Co1 has 6 O (2 at 2.08, 2 at 2.12 and 2 at 2.13 Å) [CoO₆ octahedron, angles 75 to 105°]. Co2 has 6 O at 2.02 to 2.18 Å [CoO₆ octahedron, angles 74 to 106°]. Si has 4 O (1 at 1.64, 2 at 1.66 and 1 at 1.67 Å) [SiO₄ tetrahedron, angles 102 to 116°]. O1 has 1 Si at 1.67 Å and 3 Co (1 at 2.02 and 2 at 2.12 Å). O2 has 1 Si at 1.64 Å and 3 Co (2 at 2.08 and 1 at 2.09 Å). O3 has 1 Si at 1.66 Å and 3 Co (1 at 2.06, 1 at 2.13 and 1 at 2.18 Å). The shortest Co–Si distance is 2.71 Å, Co–Co 2.95 Å and Si–Si 3.57 Å.", "Formation energy: −1.625 eV per atom, from ferromagnetic hcp Co (space group P6_3/mmc), Si (space group Fd-3m) and O₂ molecules.", "Magnetism: antiferromagnetic, with no net moment. Spins are parallel out to 3.07 Å, and opposed in all of the Co1–Co2 pairs at 3.64 Å and in all at 3.68 Å. The spins form alternating (001) layers, 2.4 Å apart. The moments within atomic spheres, whose radii are about 0.4 of each atom's shortest bond and so grow with it, are Co1 ±2.38, Co2 ±2.44, O1 ±0.03, O2 ±0.14, O3 ±0.04 μB.", "This is the lowest state found from 12 collinear starts. On the structure relaxed from parallel spins, rougher runs with fewer k-points give the states these energies in meV per Co, by the share of pairs that are opposed: this order (none of Co1–Co1 at 2.94 Å, none of Co1–Co2 at 3.05 Å, all at 3.67 Å and all of Co1–Co1 at 5.57 Å), −29; none of Co1–Co1 at 2.94 Å, none of Co1–Co2 at 3.05 Å, half at 3.67 Å and half of Co1–Co1 at 5.57 Å, −27; parallel, 0; all of Co1–Co1 at 2.94 Å, half of Co1–Co2 at 3.05 Å, half at 3.67 Å and none of Co1–Co1 at 5.57 Å, +20. With each relaxed and with the full k-points, this state lies 30 meV per Co below parallel spins. The list leaves out further states, from +21 up.", "Band gap (optB86b-vdW): none, or under 0.05 eV, as the valence and conduction bands touch or nearly do. They are at most 0.02 eV apart, and the search goes no further. The density of states at the Fermi level, averaged over about 0.1 eV, is 0.48 per eV per atom."]}, "run_times": {"this_calculation": ["The learned potential PET-OMat, first guess at the structure, which DFT may not use (28 atoms): 12 s on 4 vCPUs (Intel Xeon).", "VASP, optB86b-vdW single point, 15 runs: from 2.8 min (28 atoms, 48 k-points, light settings) to 56 min (28 atoms, 180 k-points, spin-polarised) on 32 vCPUs, summing to 3.8 h.", "The learned potential PET-OMat, finite-difference Hessian to precondition DFT's relaxation, 4 runs (28 atoms): 11 to 12 s each on 4 vCPUs, summing to 45 s.", "VASP, optB86b-vdW relaxation, 4 runs (28 atoms, spin-polarised): from 20 min (90 k-points, 4 steps) to 2.4 h (105 k-points, 6 steps) on 32 vCPUs, summing to 4.7 h.", "VASP, optB86b-vdW single point with band energies (28 atoms, 180 k-points, bands at 151 k-points, spin-polarised): 34 min on 32 vCPUs (AMD EPYC).", "Together these used 292 vCPU-hours."]}}